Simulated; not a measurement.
{"material": "amorphous SiO₂/largely crystalline HfO₂ with an oxide layer of 50% Ca and 50% La", "family": "dipole layers between amorphous silica and largely crystalline hafnia", "design": {"dopant": "Ca", "codopant": "La", "share": 50}, "added_cations_1e14_per_cm2": {"Ca": 3.63, "La": 3.63}, "method": "Learned potentials made this structure. NEP89 quenched the two films, and PET-MAD relaxed them, and then, with every mass set to 25 u, melted the middle of the stack at 5000 K, held it at 3200 K for 4.5 ps, cooled it to 1400 K in 9 ps and then to 100 K, and relaxed it. r²SCAN at 500 eV (PAW, Γ point, dipole correction) then relaxed it for up to 12 steps, towards 0.12 eV/Å. Atoms tagged 0 stayed where the potentials put them, and those tagged 2 moved as one body. The undoped stacks' and crystalline oxides' values were calculated beforehand in the DFT code, with the same PAW files. A threshold shift is the vacuum step of a blank, which is the same stack with a layer of HfO₂, less this stack's.", "check_against_measurements": "This method missed its check: for six elements, differences between mean shifts were 0.32 V off, where 0.25 was allowed and predicting no change gives 0.44. That supports a large change's direction, and not its size. The other quantities are unchecked. No measured shift was compared for Ca.", "limits": "There is no silicon channel, gate metal or fixed charge, and the layer was put at the interface by hand. The potentials have no explicit long-range electrostatics. PET-MAD's energies favour large dipoles more than r²SCAN's do, so it probably exaggerates differences between layers. The slab's free faces can set its gap. The melt's height is fixed by an assumed volume for each oxide, which the added thickness mostly repeats.", "note": "This is one small glass. Its step scatters from glass to glass by 0.6 to 1.2 V, depending on the layer, so only the mean of many is a prediction. A state's shares are as the DFT code divides it among the atoms, and another division would give other shares.", "zero_of_the_shifts": "The blank only adds HfO₂ to HfO₂, which should shift nothing, yet its vacuum step lies 0.26 ± 0.05 V from that of the stack with no layer, for an unknown cause. So the zero of these shifts is unsure by about that much, and those from the blank were mostly more negative than the measured ones.", "threshold_shift_of_all_cells_V": {"mean": -0.722, "standard_error": 0.076, "cells": 127, "mean_from_the_stack_with_no_layer": -0.454}, "r2SCAN": {"vacuum_step_hafnia_less_silica_eV": -0.366, "slab_gap_eV": 3.638, "highest_filled_state_shares": {"O": 0.94, "Si": 0.0, "Hf": 0.04, "La": 0.01, "Ca": 0.0}, "lowest_empty_state_shares": {"O": 0.68, "Si": 0.19, "Hf": 0.03, "La": 0.03, "Ca": 0.07}, "threshold_shift_V": -0.632, "largest_force_left_eV_per_angstrom": 0.056, "dopants": {"Ca": {"effective_coordination_number": 4.34, "oxygen_bond_angstrom": 2.31, "share_of_its_oxygens_on_Si": 0.4, "share_of_its_oxygens_on_Hf": 0.6}, "La": {"effective_coordination_number": 5.44, "oxygen_bond_angstrom": 2.408, "share_of_its_oxygens_on_Si": 0.24, "share_of_its_oxygens_on_Hf": 0.71}}, "Si_O_Si_bridges": 46, "oxygens_on_one_Si": 5, "O_O_bonds": 0}, "structure_from_the_learned_potentials": {"cell_angstrom": [10.5, 10.5, 29.0], "elements": "O O Si Si Si Si O Si O O O Si O O O O O O O O Si Si Si Si O O O O O O O Si O O O O O O Si O Si O O O Si Si Si Si O O Si Si Si O O O Si O O O O O O Si Si Si O O O O O O Hf O O O Hf O Hf O O Hf Hf O Hf O O O O Hf O Hf Hf O O O O O O O O O O O O O O O O Hf O O Hf Hf O Hf O O O O Hf Hf Hf O Hf Hf Hf Hf O O O O O O Hf O O O O Hf Hf O O Hf O O O La O Ca O La O Ca O Ca O O Ca La O La", "tags": "010000111110011101010010010000100010011011011011111011111011000100110000112111222221222122211122112221212111111212222112121212211211222112112121111111111111111111", "positions_angstrom": [[1.488, 1.186, 6.908], [3.464, 1.532, 9.684], [5.208, 3.607, 6.252], [2.001, 6.512, 8.473], [0.108, 1.765, 7.603], [2.524, 10.424, 6.682], [0.19, 4.656, 11.287], [6.263, 0.873, 13.388], [3.658, 3.296, 11.633], [5.187, 10.174, 12.918], [6.557, 1.943, 12.174], [10.142, 4.735, 7.903], [2.964, 9.984, 8.201], [9.6, 9.713, 10.389], [4.613, 9.799, 10.371], [9.401, 8.96, 12.972], [0.076, 7.246, 5.109], [4.794, 2.472, 17.742], [6.92, 10.474, 6.121], [7.648, 0.187, 13.886], [5.449, 0.636, 6.455], [6.545, 5.991, 6.394], [4.363, 4.752, 11.546], [3.738, 6.014, 6.117], [5.057, 3.62, 7.869], [6.587, 3.618, 9.961], [7.717, 6.801, 5.638], [5.443, 2.107, 5.776], [2.614, 6.814, 5.285], [1.752, 9.341, 5.751], [2.298, 7.176, 9.927], [5.653, 4.68, 8.932], [9.348, 0.839, 7.094], [1.266, 7.563, 7.477], [7.169, 8.083, 13.987], [9.539, 5.99, 7.082], [3.376, 6.123, 7.702], [3.307, 8.488, 12.121], [10.247, 6.035, 11.962], [9.103, 8.836, 6.224], [3.964, 9.979, 11.859], [0.013, 1.938, 9.206], [10.342, 3.314, 7.122], [7.503, 1.041, 9.919], [7.372, 2.427, 10.792], [9.23, 7.217, 6.038], [2.725, 2.055, 11.052], [8.306, 9.199, 14.182], [4.651, 5.285, 10.03], [9.396, 4.235, 9.252], [10.27, 3.228, 10.348], [4.172, 0.146, 9.08], [2.457, 7.184, 11.529], [9.668, 5.702, 13.408], [9.276, 7.043, 11.106], [1.042, 7.062, 12.269], [8.998, 8.6, 11.444], [7.96, 9.428, 8.318], [1.201, 2.521, 11.143], [7.432, 8.994, 10.984], [6.523, 4.466, 5.826], [3.907, 4.44, 5.69], [3.986, 0.092, 5.935], [8.069, 10.033, 9.815], [1.427, 7.761, 5.861], [8.323, 10.082, 6.892], [5.516, 4.942, 12.63], [3.318, 5.926, 12.075], [5.176, 6.732, 5.927], [1.083, 5.178, 8.513], [6.45, 5.825, 8.045], [5.37, 0.556, 8.074], [7.665, 1.87, 19.835], [5.726, 5.52, 20.213], [7.467, 4.244, 22.069], [5.498, 8.034, 19.809], [5.882, 9.619, 18.569], [9.159, 6.049, 20.216], [7.468, 8.025, 23.448], [0.472, 6.778, 21.866], [3.967, 4.25, 22.078], [5.718, 5.361, 22.352], [3.966, 8.028, 23.453], [9.162, 0.407, 20.038], [5.718, 0.117, 22.36], [0.467, 4.249, 22.078], [9.217, 1.479, 23.84], [2.361, 2.702, 19.45], [2.216, 1.484, 23.848], [3.967, 2.78, 23.472], [5.718, 1.481, 23.838], [0.448, 6.638, 19.589], [7.335, 6.882, 19.75], [2.193, 5.706, 20.187], [2.218, 9.176, 23.885], [2.217, 3.929, 23.891], [3.953, 0.084, 18.305], [2.459, 9.179, 16.369], [9.214, 3.924, 23.89], [0.47, 9.503, 22.068], [3.96, 1.531, 21.885], [7.608, 3.137, 18.111], [2.216, 6.734, 23.831], [4.84, 6.8, 15.035], [7.466, 1.526, 21.883], [6.04, 4.128, 16.237], [8.91, 2.774, 11.304], [2.958, 7.801, 18.549], [4.272, 5.594, 17.986], [5.797, 4.238, 18.428], [7.284, 5.678, 18.181], [3.955, 6.779, 21.867], [6.775, 2.208, 16.423], [0.469, 8.026, 23.453], [5.719, 9.172, 23.88], [2.217, 0.122, 22.366], [7.467, 9.499, 22.062], [7.632, 8.407, 18.461], [8.464, 2.782, 15.643], [3.966, 9.503, 22.068], [2.005, 9.684, 18.516], [0.467, 2.779, 23.472], [4.083, 1.677, 19.664], [9.218, 6.729, 23.82], [0.393, 1.858, 19.685], [9.217, 5.36, 22.352], [2.217, 5.366, 22.357], [3.997, 6.625, 19.766], [5.795, 0.342, 20.222], [5.72, 3.926, 23.891], [2.943, 2.871, 15.579], [2.211, 0.217, 20.251], [5.716, 6.732, 23.818], [0.469, 1.531, 21.885], [7.467, 2.777, 23.468], [0.234, 4.24, 15.654], [0.039, 3.091, 18.103], [9.216, 9.17, 23.878], [5.26, 8.689, 16.903], [9.238, 4.234, 17.077], [9.219, 0.116, 22.361], [0.382, 8.485, 18.937], [7.466, 6.773, 21.864], [3.568, 7.535, 16.543], [8.752, 5.861, 15.955], [9.229, 2.927, 20.276], [8.953, 8.981, 15.638], [0.217, 6.651, 15.33], [5.629, 1.561, 14.734], [9.258, 9.876, 17.873], [7.141, 0.613, 17.775], [6.975, 7.124, 16.21], [0.69, 0.57, 18.034], [3.649, 0.853, 16.09], [2.95, 0.719, 12.031], [5.491, 7.299, 12.94], [2.431, 6.02, 15.856], [0.196, 5.761, 17.849], [9.675, 3.493, 13.845], [2.037, 4.018, 17.371], [5.748, 2.914, 20.008], [4.293, 4.441, 14.771]]}, "structure_after_r2SCAN": {"cell_angstrom": [10.5, 10.5, 29.0], "elements": "O O Si Si Si Si O Si O O O Si O O O O O O O O Si Si Si Si O O O O O O O Si O O O O O O Si O Si O O O Si Si Si Si O O Si Si Si O O O Si O O O O O O Si Si Si O O O O O O Hf O O O Hf O Hf O O Hf Hf O Hf O O O O Hf O Hf Hf O O O O O O O O O O O O O O O O Hf O O Hf Hf O Hf O O O O Hf Hf Hf O Hf Hf Hf Hf O O O O O O Hf O O O O Hf Hf O O Hf O O O La O Ca O La O Ca O Ca O O Ca La O La", "tags": "010000111110011101010010010000100010011011011011111011111011000100110000112111222221222122211122112221212111111212222112121212211211222112112121111111111111111111", "positions_angstrom": [[1.488, 1.186, 6.908], [3.462, 1.521, 9.692], [5.208, 3.607, 6.252], [2.001, 6.512, 8.473], [0.108, 1.765, 7.603], [2.524, 10.424, 6.682], [0.277, 4.676, 11.151], [6.252, 0.836, 13.303], [3.632, 3.284, 11.612], [5.204, 10.118, 12.843], [6.541, 1.903, 12.09], [10.142, 4.735, 7.903], [2.964, 9.984, 8.201], [9.644, 9.734, 10.34], [4.59, 9.761, 10.346], [9.434, 8.927, 12.908], [0.076, 7.246, 5.109], [4.642, 2.49, 17.568], [6.92, 10.474, 6.121], [7.652, 0.167, 13.784], [5.449, 0.636, 6.455], [6.545, 5.991, 6.394], [4.346, 4.731, 11.505], [3.738, 6.014, 6.117], [5.057, 3.62, 7.869], [6.594, 3.635, 9.941], [7.717, 6.801, 5.638], [5.443, 2.107, 5.776], [2.614, 6.814, 5.285], [1.752, 9.341, 5.751], [2.284, 7.176, 9.923], [5.653, 4.68, 8.932], [9.348, 0.839, 7.094], [1.266, 7.563, 7.477], [7.159, 8.058, 13.83], [9.539, 5.99, 7.082], [3.376, 6.123, 7.702], [3.271, 8.47, 12.104], [10.235, 6.004, 11.858], [9.103, 8.836, 6.224], [3.947, 9.947, 11.834], [0.026, 1.945, 9.2], [10.342, 3.314, 7.122], [7.561, 1.078, 9.849], [7.383, 2.439, 10.754], [9.23, 7.217, 6.038], [2.707, 2.03, 11.058], [8.286, 9.167, 14.072], [4.615, 5.273, 9.992], [9.377, 4.22, 9.229], [10.279, 3.226, 10.336], [4.172, 0.146, 9.08], [2.429, 7.161, 11.53], [9.572, 5.622, 13.24], [9.33, 7.056, 10.976], [1.016, 7.02, 12.264], [9.042, 8.597, 11.373], [7.96, 9.428, 8.318], [1.18, 2.48, 11.159], [7.475, 9.021, 10.943], [6.523, 4.466, 5.826], [3.907, 4.44, 5.69], [3.986, 0.092, 5.935], [8.109, 10.064, 9.795], [1.427, 7.761, 5.861], [8.323, 10.082, 6.892], [5.515, 4.932, 12.555], [3.299, 5.901, 12.041], [5.176, 6.732, 5.927], [1.083, 5.178, 8.513], [6.45, 5.825, 8.045], [5.37, 0.556, 8.074], [7.49, 1.9, 19.674], [5.538, 5.549, 20.023], [7.276, 4.265, 21.88], [5.312, 8.058, 19.612], [5.702, 9.647, 18.394], [8.976, 6.073, 20.021], [7.277, 8.046, 23.259], [0.281, 6.799, 21.678], [3.776, 4.271, 21.89], [5.527, 5.381, 22.164], [3.774, 8.049, 23.265], [8.984, 0.428, 19.854], [5.527, 0.137, 22.172], [0.276, 4.27, 21.89], [9.026, 1.5, 23.652], [2.194, 2.723, 19.286], [2.025, 1.505, 23.66], [3.776, 2.801, 23.283], [5.526, 1.502, 23.65], [0.266, 6.683, 19.424], [7.152, 6.907, 19.577], [2.007, 5.738, 19.985], [2.026, 9.197, 23.696], [2.026, 3.949, 23.703], [3.779, 0.113, 18.124], [2.284, 9.202, 16.172], [9.023, 3.945, 23.701], [0.279, 9.524, 21.88], [3.769, 1.552, 21.697], [7.436, 3.18, 17.971], [2.025, 6.754, 23.643], [4.727, 6.848, 14.867], [7.275, 1.547, 21.694], [5.893, 4.151, 16.082], [8.912, 2.797, 11.286], [2.786, 7.845, 18.359], [4.105, 5.64, 17.781], [5.621, 4.269, 18.259], [7.127, 5.7, 18.01], [3.764, 6.8, 21.679], [6.623, 2.232, 16.296], [0.278, 8.047, 23.264], [5.528, 9.193, 23.691], [2.026, 0.143, 22.177], [7.276, 9.52, 21.873], [7.454, 8.43, 18.291], [8.321, 2.79, 15.533], [3.775, 9.524, 21.88], [1.824, 9.724, 18.317], [0.276, 2.8, 23.284], [3.915, 1.699, 19.492], [9.028, 6.75, 23.632], [0.219, 1.875, 19.521], [9.026, 5.381, 22.164], [2.026, 5.387, 22.168], [3.813, 6.658, 19.576], [5.605, 0.364, 20.041], [5.529, 3.947, 23.702], [2.789, 2.89, 15.407], [2.018, 0.23, 20.06], [5.524, 6.753, 23.63], [0.278, 1.552, 21.697], [7.276, 2.798, 23.28], [0.093, 4.252, 15.548], [-0.136, 3.149, 17.978], [9.025, 9.19, 23.69], [5.096, 8.748, 16.702], [9.056, 4.27, 16.954], [9.028, 0.137, 22.173], [0.213, 8.526, 18.779], [7.275, 6.794, 21.676], [3.419, 7.588, 16.362], [8.569, 5.829, 15.748], [9.05, 2.939, 20.123], [8.903, 8.933, 15.534], [0.061, 6.671, 15.192], [5.558, 1.519, 14.606], [9.093, 9.893, 17.728], [6.98, 0.633, 17.616], [6.836, 7.147, 16.077], [0.518, 0.612, 17.838], [3.489, 0.883, 15.913], [2.944, 0.693, 12.03], [5.47, 7.28, 12.817], [2.289, 6.069, 15.647], [0.012, 5.822, 17.669], [9.587, 3.434, 13.796], [1.856, 4.049, 17.225], [5.562, 2.949, 19.842], [4.131, 4.499, 14.657]]}, "run_times": ["melt and quench of 2 cells with the learned potential PET-MAD, 64 runs (162 atoms): 2,109 to 5,651 s each on 4 vCPUs (AMD EPYC, Intel Xeon).", "r²SCAN relaxation, 128 runs (162 atoms): 99 to 1,797 s each on 16 vCPUs (AMD EPYC, Intel Xeon).", "HSE06 single point, 4 runs (162 atoms): 420 to 709 s each on 16 vCPUs (AMD EPYC)."]}